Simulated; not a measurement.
{"formula": "AgRuF6", "space_group": "R-3", "property": "surface energy and band edges", "of": {"face": "(0 0 0 1)", "termination": "half a plane of Ag, with 3 F at 1.42 Å beneath it as cut"}, "method": {"name": "r²SCAN on a slab", "program": "dft"}, "notes": ["The cut leaves half of one plane on each side, and a face that ends in a whole plane can have very different values.", "The cut breaks 12.8 Ag–F (2.38 Å) bonds per nm², for the two new faces together.", "The slab is bare and stoichiometric. A learned potential (PET-OMat) chose its cut and starting positions, from which r²SCAN relaxed it.", "The remaining notes are on the crystal's structure and ground state.", "r²SCAN can choose the wrong magnetic order, or give one to a crystal that really has none."], "caution": "Some of these results are doubtful; see the notes after them.", "values": {"surface_energy_J_per_m2": null, "ionisation_energy_eV": null, "electron_affinity_eV": null}, "structure": {"cell": {"a": 5.192, "c": 15.069}, "sites": [["Ag", "3a", 0, 0, 0], ["Ru", "3b", 0, 0, 0.5], ["F", "18f", 0.0174, 0.3022, 0.4274]], "relaxed_in": "r²SCAN", "starting_structure": "a calculated one from the Alexandria database", "slab": {"atoms": 48, "thickness_A": 15.1, "surface_cell": {"a": 5.19, "b": 8.99, "gamma": 90.0}}}, "ground_state": {"method": "r²SCAN", "program": "dft", "energy_above_hull_meV_per_atom": 0, "magnetic_order": "antiferromagnetic"}, "notes_on_the_results": {"notes": ["More than 3.5 Å below the face, neighbouring atoms move 0.6 Å against each other as the slab relaxes, so it may no longer be a piece of this crystal. So its figures are unreliable, and none is given as a value.", "The remaining notes are on the crystal's structure and ground state.", "Without a U, the gap in r²SCAN of a compound with moments on an open d shell can be several times too narrow.", "The ground state leaves out spin–orbit coupling, which is strong on Ru, and can change or remove the moments, and with them the order and any gap."], "on_the_method": {"known_error": "None applies, since it gives no value."}}, "run_times": {"this_property": ["The learned potential PET-OMat, first guess at the structure, which DFT may not use (16 atoms): 8 s on 4 vCPUs (Intel Xeon).", "The learned potential PET-OMat, screening and relaxations of candidate slabs, 4 runs: from 2.2 min (at most 96 atoms, 1 face) to 8.4 min (at most 96 atoms, 12 faces) on 16 vCPUs, summing to 17 min.", "r²SCAN relaxation in a fixed cell, 7 runs (spin-polarised, cell with vacuum): from 75 s (48 atoms, 6 k-points, 8 steps) to 8.1 min (64 atoms, 15 k-points, 16 steps) on 16 vCPUs (AMD EPYC), summing to 18 min.", "r²SCAN single point, 12 runs (spin-polarised): from 10 s (16 atoms, 81 k-points) to 2.7 min (64 atoms, 24 k-points, cell with vacuum) on 16 vCPUs (AMD EPYC), summing to 12 min.", "r²SCAN single point with band energies, 3 runs (spin-polarised, cell with vacuum): from 2.8 min (96 atoms, 9 k-points, bands at 14 k-points) to 4.3 min (64 atoms, 24 k-points, bands at 29 k-points) on 16 vCPUs (AMD EPYC), summing to 10 min.", "r²SCAN single point with band energies (16 atoms, 30 k-points, bands at 1 k-point, spin-polarised): 25 s on 4 vCPUs (AMD EPYC).", "HSE06 single point with band energies (16 atoms, 30 k-points, bands at 6 k-points, spin-polarised): 55 s on 16 vCPUs (AMD EPYC).", "HSE06 single point, 2 runs (spin-polarised, cell with vacuum): 3.3 min (64 atoms, 4 k-points) and 3.5 min (48 atoms, 6 k-points) on 16 vCPUs (AMD EPYC).", "Together these used 17 vCPU-hours.", "These runs were for 4 cuts of its faces together."]}}